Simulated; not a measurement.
{"formula": "YBiO4", "space_group": "I4_1/a", "property": "quasiparticle band gap", "method": {"name": "G₀W₀ from r²SCAN, without phonons or spin–orbit coupling, but for the values that name the coupling", "program": "dft", "known_error": "In our tests on nine simple compounds of Tl, Pb or Bi, G₀W₀ from r²SCAN was 0.3 eV too wide on average with spin–orbit coupling."}, "notes": ["For the gap with spin–orbit coupling, each band edge is moved as the coupling moves it in r²SCAN.", "Excitons absorb light below this gap: by some tens of meV in a covalent semiconductor, by up to several tenths of an eV in an oxide, and by 1 to 4 eV where molecular ions or separate groups, such as NO₂⁻ or VO₄³⁻, hold them.", "The DFT code gives the quasiparticle levels, and our own scripts extrapolate them in plane waves and k-points and interpolate them onto a denser mesh of k-points.", "Coordinates of k are in the reciprocal axes of the conventional cell."], "caution": "Some of these results are doubtful; see the notes after them.", "values": {"band_gap_eV": 2.58, "gap_type": "indirect", "valence_top_at": "zone-boundary point k = (0, 0, 1)", "conduction_bottom_at": "Γ", "least_direct_gap_eV": 2.66, "least_direct_gap_at": "Γ", "numerical_error_eV": 0.06, "quasiparticle_weight_at_valence_top": 0.71, "quasiparticle_weight_at_conduction_bottom": 0.77, "gap_between_the_same_states_in_r²SCAN_eV": 1.43, "gap_between_the_same_states_with_bare_exchange_eV": 9.8, "band_gap_with_spin_orbit_eV": 2.62, "least_direct_gap_with_spin_orbit_eV": 2.69}, "structure": {"origin_choice": 2, "cell": {"a": 5.327, "c": 11.164}, "sites": [["Y", "4a", 0, 0.25, 0.125], ["Bi", "4b", 0, 0.25, 0.625], ["O", "16f", 0.1994, 0.0063, 0.2799]], "relaxed_in": "r²SCAN", "starting_structure": "a calculated one from the Alexandria database"}, "ground_state": {"method": "r²SCAN", "program": "dft", "energy_above_hull_meV_per_atom": 8, "band_gap_eV": 1.43, "band_gap_with_spin_orbit_eV": 1.46, "magnetic_order": "none"}, "notes_on_the_results": {"notes": ["Those differ slightly, which adds to the error of any difference between the runs, and can by itself fail a check.", "On 75 k-points, with the screening and the empty bands cut off at 100 eV, G₀W₀'s gap is an unconverged 2.46 eV. Extrapolating the mesh, from 32 and 75 points, changes that by +0.01 eV. Extrapolating the basis, by runs with harder PAW files and cutoffs of up to 260 eV on a coarser mesh, and by a remainder that is fitted to higher cutoffs in small cells, changes it by +0.11 eV. The numerical error is about ±0.06 eV, mostly from the basis.", "The remaining notes are on the crystal's structure and ground state.", "The crystal lies 8 meV per atom above another structure of this formula, one built by analogy with a form of YTaO₄, in space group P2/c."]}, "run_times": {"this_property": ["G₀W₀@r²SCAN quasiparticle energies with their ground state, 2 runs (12 atoms, 410 bands, 100 eV screening cutoff): 11 s (4 k-points) and 26 s (32 k-points) on 4 vCPUs (Intel Xeon).", "G₀W₀@r²SCAN quasiparticle energies with their ground state (12 atoms, 75 k-points, 410 bands, 100 eV screening cutoff): 26 s on 16 vCPUs (Intel Xeon).", "G₀W₀@r²SCAN quasiparticle energies with their ground state, 3 runs (12 atoms, 4 k-points): from 89 s (445 bands, 105 eV screening cutoff) to 12 min (1,566 bands, 260 eV screening cutoff) on 4 vCPUs (Intel Xeon), summing to 17 min.", "r²SCAN single point with band energies (12 atoms, 75 k-points, bands at 17 k-points): 8 s on 4 vCPUs (Intel Xeon).", "r²SCAN+SOC single point with band energies (12 atoms, 75 k-points, with a search for the band edges over many further k-points): 10 s on 16 vCPUs (Intel Xeon).", "Together these used 79 vCPU-minutes."]}}